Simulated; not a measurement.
{"formula": "Bi2CuSnS5", "space_group": "Cmc2_1", "property": "surface energy and work function", "of": {"face": "(0 1 0)", "termination": "SnS2, with Bi at 1.10 Å beneath it as cut"}, "method": {"name": "r²SCAN on a slab", "program": "dft", "known_error": "In our r²SCAN tests, work functions were 0.2 eV too low on average and up to 0.7 (37 faces of 16 crystals), and five elements' mean surface energies within 21% of measurement; compounds' are untested."}, "notes": ["The surface stress is rough: in our test on one face of a metal, it went from 0.8 to 1.9 N/m with the mesh and the thickness.", "The cut breaks 4.1 Bi–S (2.63 Å) and 4.1 Sn–S (2.86 Å) bonds per nm², for the two new faces together.", "The slab is bare and stoichiometric. A learned potential (PET-OMat) chose its cut and starting positions, from which r²SCAN relaxed it, with its middle held. A reconstruction may have been missed, and no other thickness was tried.", "The values leave out spin–orbit coupling."], "caution": "Some of these results are doubtful; see the notes after them.", "structure": {"cell": {"a": 3.896, "b": 17.137, "c": 12.435}, "sites": [["Bi", "4a", 0, 0.0983, 0], ["Bi", "4a", 0, 0.1422, 0.432], ["Cu", "4a", 0, 0.4973, 0.733], ["Sn", "4a", 0, 0.2024, 0.7353], ["S", "4a", 0, 0.0514, 0.795], ["S", "4a", 0, 0.2901, 0.0914], ["S", "4a", 0, 0.2931, 0.3921], ["S", "4a", 0, 0.366, 0.7792], ["S", "4a", 0, 0.4962, 0.0475]], "relaxed_in": "r²SCAN", "starting_structure": "a calculated one from the Alexandria database", "slab": {"atoms": 36, "thickness_A": 17.1, "surface_cell": {"a": 3.9, "b": 12.44, "gamma": 90.0}}}, "values": {"surface_energy_J_per_m2": 0.34, "work_function_eV": 5.25, "tensile_surface_stress_averaged_over_directions_N_per_m": 1.7, "outer_atoms_move_out_from_slab_middle_A": {"Sn": -0.06, "S": {"least": 0.0, "greatest": 0.24}}}, "ground_state": {"method": "r²SCAN", "program": "dft", "energy_above_hull_meV_per_atom": 69, "magnetic_order": "none"}, "notes_on_the_results": {"notes": ["The atoms of so soft a crystal can stay where the learned potential left them, with forces under the limit, so the outer atoms' moves are unsure.", "Another cut of this face gives 0.28 J/m², as the mean of its two sides."]}, "run_times": {"this_property": ["The learned potential PET-OMat, first guess at the structure, which DFT may not use (18 atoms): 12 s on 4 vCPUs (AMD EPYC).", "The learned potential PET-OMat, screening and relaxations of candidate slabs, 3 runs (at most 112 atoms): from 52 s (1 face) to 6.3 min (14 faces) on 16 vCPUs, summing to 8.4 min.", "r²SCAN relaxation in a fixed cell, 5 runs (cell with vacuum): from 51 s (36 atoms, 30 k-points, 6 steps) to 2.5 min (108 atoms, 9 k-points, 7 steps) on 16 vCPUs, summing to 7.5 min.", "r²SCAN single point, 9 runs: from 24 s (18 atoms, 98 k-points, cell with vacuum) to 3.7 min (108 atoms, 20 k-points, cell with vacuum) on 16 vCPUs (AMD EPYC), summing to 12 min.", "Together these used 7.4 vCPU-hours.", "These runs were for 5 cuts of its faces together."]}}